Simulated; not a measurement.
{"material": "amorphous SiO₂/largely crystalline HfO₂ with an oxide layer of 50% Rb and 50% Ta", "family": "dipole layers between amorphous silica and largely crystalline hafnia", "design": {"dopant": "Rb", "codopant": "Ta", "share": 50}, "added_cations_1e14_per_cm2": {"Rb": 3.63, "Ta": 3.63}, "method": "Learned potentials made this structure. NEP89 quenched the two films, and PET-MAD relaxed them, and then, with every mass set to 25 u, melted the middle of the stack at 5000 K, held it at 3200 K for 4.5 ps, cooled it to 1400 K in 9 ps and then to 100 K, and relaxed it. r²SCAN at 500 eV (PAW, Γ point, dipole correction) then relaxed it for up to 12 steps, towards 0.12 eV/Å. Atoms tagged 0 stayed where the potentials put them, and those tagged 2 moved as one body. The undoped stacks' and crystalline oxides' values were calculated beforehand in the DFT code, with the same PAW files. A threshold shift is the vacuum step of a blank, which is the same stack with a layer of HfO₂, less this stack's.", "check_against_measurements": "This method missed its check: for six elements, differences between mean shifts were 0.32 V off, where 0.25 was allowed and predicting no change gives 0.44. That supports a large change's direction, and not its size. The other quantities are unchecked. No measured shift was compared for Rb.", "limits": "There is no silicon channel, gate metal or fixed charge, and the layer was put at the interface by hand. The potentials have no explicit long-range electrostatics. PET-MAD's energies favour large dipoles more than r²SCAN's do, so it probably exaggerates differences between layers. The slab's free faces can set its gap. The melt's height is fixed by an assumed volume for each oxide, which the added thickness mostly repeats.", "note": "This is one small glass. Its step scatters from glass to glass by 0.6 to 1.2 V, depending on the layer, so only the mean of many is a prediction. A state's shares are as the DFT code divides it among the atoms, and another division would give other shares.", "zero_of_the_shifts": "The blank only adds HfO₂ to HfO₂, which should shift nothing, yet its vacuum step lies 0.26 ± 0.05 V from that of the stack with no layer, for an unknown cause. So the zero of these shifts is unsure by about that much, and those from the blank were mostly more negative than the measured ones.", "threshold_shift_of_all_cells_V": {"mean": -1.18, "standard_error": 0.084, "cells": 128, "mean_from_the_stack_with_no_layer": -0.916}, "r2SCAN": {"vacuum_step_hafnia_less_silica_eV": 1.179, "slab_gap_eV": 2.538, "highest_filled_state_shares": {"O": 0.95, "Si": 0.0, "Hf": 0.05, "Rb": 0.0, "Ta": 0.0}, "lowest_empty_state_shares": {"O": 0.35, "Si": 0.04, "Hf": 0.0, "Rb": 0.0, "Ta": 0.62}, "threshold_shift_V": -1.913, "largest_force_left_eV_per_angstrom": 0.623, "dopants": {"Rb": {"effective_coordination_number": 6.62, "oxygen_bond_angstrom": 2.96, "share_of_its_oxygens_on_Si": 0.62, "share_of_its_oxygens_on_Hf": 0.35}, "Ta": {"effective_coordination_number": 4.75, "oxygen_bond_angstrom": 1.921, "share_of_its_oxygens_on_Si": 0.55, "share_of_its_oxygens_on_Hf": 0.3}}, "Si_O_Si_bridges": 42, "oxygens_on_one_Si": 12, "O_O_bonds": 0}, "structure_from_the_learned_potentials": {"cell_angstrom": [10.5, 10.5, 30.0], "elements": "O O Si O O O O O O O Si O O O Si Si O O Si Si O O Si Si O O Si O Si Si O Si Si Si Si Si O Si Si O Si O Si O O O O O Si O O O O O O Si O O O O O O O Si O O Si O O O O O O Hf Hf Hf O O O Hf O O O O O Hf O O O Hf Hf Hf O O O Hf O O O O O Hf O O O O O O O Hf O O O O Hf O Hf O O Hf Hf O O O Hf O O O O O Hf O Hf Hf Hf Hf O Hf O O O Hf O Hf Rb Rb Rb Ta O O O O O Ta O Ta Rb O O O Ta O O O", "tags": "10100010110100101111011010000011100011111111101011110000100000100001011122112221211122111112122221211212212122121111121221112222222111121112222111111111111111111111", "positions_angstrom": [[8.542, 8.877, 10.266], [10.096, 2.97, 6.338], [2.794, 0.95, 12.478], [10.276, 7.886, 8.462], [8.275, 9.634, 7.818], [0.673, 5.413, 7.58], [7.601, 3.176, 10.347], [6.567, 9.819, 5.673], [0.966, 6.318, 10.019], [4.898, 4.943, 15.738], [7.968, 6.648, 6.687], [5.27, 4.141, 11.056], [10.433, 0.871, 7.883], [6.603, 4.826, 8.68], [6.43, 6.667, 12.244], [10.237, 1.318, 6.328], [6.271, 6.122, 13.708], [5.474, 0.689, 18.476], [10.065, 0.943, 12.14], [1.007, 6.872, 11.528], [8.426, 7.992, 5.832], [3.332, 2.173, 11.527], [3.523, 4.316, 15.213], [3.906, 7.888, 8.238], [1.931, 8.195, 11.628], [9.047, 0.356, 5.704], [1.273, 0.52, 8.714], [5.052, 3.951, 6.858], [8.095, 9.594, 6.206], [8.754, 8.41, 8.77], [3.7, 4.276, 13.548], [2.677, 9.21, 10.66], [3.095, 2.722, 9.983], [2.573, 0.771, 6.174], [4.541, 2.48, 7.309], [5.128, 10.182, 6.339], [10.004, 7.363, 12.004], [9.299, 3.641, 13.158], [8.857, 8.513, 11.824], [7.375, 8.049, 12.351], [6.635, 4.506, 10.279], [4.798, 6.655, 11.756], [3.74, 1.253, 15.595], [2.848, 4.292, 10.265], [1.951, 5.825, 12.318], [2.347, 10.496, 7.61], [3.057, 0.328, 16.713], [4.578, 6.407, 8.089], [9.237, 3.133, 10.263], [9.708, 4.0, 11.574], [7.214, 5.805, 11.087], [9.69, 1.575, 10.647], [7.896, 7.128, 8.256], [5.435, 1.147, 7.02], [3.135, 2.264, 6.513], [9.962, 4.317, 7.301], [9.359, 9.976, 12.381], [4.354, 2.448, 8.915], [2.32, 7.533, 7.999], [6.473, 6.124, 6.33], [8.878, 5.3, 6.577], [1.109, 0.936, 5.493], [3.865, 8.626, 9.696], [0.96, 6.769, 8.474], [9.624, 3.639, 8.748], [4.681, 8.892, 7.224], [5.628, 5.337, 7.481], [1.818, 1.935, 9.356], [3.78, 10.468, 5.415], [1.168, 0.837, 12.384], [3.255, 0.898, 14.012], [1.408, 9.91, 9.874], [5.844, 5.641, 22.575], [7.099, 2.139, 24.156], [8.877, 3.995, 19.135], [6.078, 2.17, 20.317], [8.567, 5.643, 22.761], [5.845, 2.14, 22.574], [5.807, 0.39, 24.531], [3.474, 7.32, 19.435], [5.805, 7.396, 24.53], [1.966, 7.369, 20.799], [2.663, 2.129, 18.925], [7.638, 5.665, 18.926], [0.552, 3.892, 24.523], [9.683, 7.392, 23.049], [2.272, 8.961, 18.808], [9.934, 7.455, 20.955], [4.805, 5.761, 19.028], [3.479, 0.178, 18.95], [8.716, 0.341, 19.206], [7.101, 9.138, 24.156], [7.26, 0.439, 20.629], [3.319, 2.142, 22.77], [5.847, 9.137, 22.573], [9.681, 3.892, 23.048], [0.553, 0.391, 24.523], [7.217, 7.394, 20.748], [8.569, 9.141, 22.762], [4.687, 3.832, 20.915], [7.266, 3.856, 20.652], [4.431, 7.394, 23.061], [9.977, 0.326, 20.912], [8.248, 7.39, 24.579], [2.993, 3.892, 24.583], [4.706, 7.426, 21.008], [5.805, 3.894, 24.531], [2.005, 3.873, 20.645], [8.246, 3.892, 24.575], [1.844, 9.14, 24.156], [9.974, 3.917, 20.839], [0.551, 7.392, 24.523], [4.746, 8.836, 18.872], [7.95, 0.569, 17.077], [6.212, 5.607, 20.454], [2.012, 0.305, 20.507], [1.005, 2.075, 20.411], [0.595, 5.636, 22.567], [2.331, 5.647, 18.853], [1.845, 5.639, 24.155], [7.1, 5.642, 24.156], [10.01, 9.142, 18.89], [4.657, 0.392, 20.828], [9.922, 4.048, 17.125], [9.682, 0.392, 23.05], [3.317, 9.144, 22.77], [2.992, 0.392, 24.585], [3.317, 5.643, 22.769], [0.592, 2.14, 22.568], [8.248, 0.39, 24.578], [4.433, 0.392, 23.062], [10.148, 1.999, 18.955], [8.721, 7.397, 19.361], [0.849, 9.129, 20.414], [6.08, 9.188, 20.394], [4.433, 3.894, 23.059], [7.08, 3.28, 16.231], [3.579, 3.983, 19.222], [7.543, 9.056, 18.919], [0.594, 9.137, 22.568], [8.565, 2.141, 22.762], [1.846, 2.141, 24.155], [2.991, 7.392, 24.584], [0.921, 5.612, 20.462], [2.094, 8.298, 16.076], [0.147, 1.419, 16.29], [6.246, 0.503, 10.24], [6.501, 1.743, 17.222], [3.234, 2.81, 15.735], [7.655, 2.251, 18.858], [9.494, 1.99, 13.236], [10.345, 4.365, 14.153], [5.279, 3.08, 18.503], [3.706, 5.065, 11.86], [5.347, 1.165, 15.71], [0.258, 5.118, 15.881], [6.472, 8.568, 16.4], [2.208, 5.149, 15.69], [3.468, 10.211, 11.648], [10.088, 5.8, 19.013], [6.796, 4.837, 15.15], [10.388, 6.83, 16.035], [7.735, 6.015, 16.028], [7.83, 4.015, 13.64]]}, "structure_after_r2SCAN": {"cell_angstrom": [10.5, 10.5, 30.0], "elements": "O O Si O O O O O O O Si O O O Si Si O O Si Si O O Si Si O O Si O Si Si O Si Si Si Si Si O Si Si O Si O Si O O O O O Si O O O O O O Si O O O O O O O Si O O Si O O O O O O Hf Hf Hf O O O Hf O O O O O Hf O O O Hf Hf Hf O O O Hf O O O O O Hf O O O O O O O Hf O O O O Hf O Hf O O Hf Hf O O O Hf O O O O O Hf O Hf Hf Hf Hf O Hf O O O Hf O Hf Rb Rb Rb Ta O O O O O Ta O Ta Rb O O O Ta O O O", "tags": "10100010110100101111011010000011100011111111101011110000100000100001011122112221211122111112122221211212212122121111121221112222222111121112222111111111111111111111", "positions_angstrom": [[8.599, 8.83, 10.282], [10.096, 2.97, 6.338], [2.844, 0.973, 12.323], [10.276, 7.886, 8.462], [8.275, 9.634, 7.818], [0.673, 5.413, 7.58], [7.731, 3.296, 10.442], [6.567, 9.819, 5.673], [1.008, 6.365, 10.032], [5.202, 4.539, 15.678], [7.968, 6.648, 6.687], [5.373, 4.155, 11.087], [10.433, 0.871, 7.883], [6.603, 4.826, 8.68], [6.51, 6.676, 12.284], [10.237, 1.318, 6.328], [6.387, 6.102, 13.75], [6.346, -0.031, 17.26], [10.123, 0.965, 12.107], [1.084, 6.908, 11.544], [8.426, 7.992, 5.832], [3.309, 2.292, 11.498], [3.774, 4.068, 15.139], [3.906, 7.888, 8.238], [1.987, 8.251, 11.667], [9.047, 0.356, 5.704], [1.273, 0.52, 8.714], [5.052, 3.951, 6.858], [8.095, 9.594, 6.206], [8.754, 8.41, 8.77], [3.88, 4.198, 13.481], [2.686, 9.206, 10.6], [3.1, 2.773, 9.931], [2.573, 0.771, 6.174], [4.541, 2.48, 7.309], [5.128, 10.182, 6.339], [10.09, 7.396, 12.059], [9.607, 3.739, 13.104], [8.92, 8.525, 11.834], [7.465, 8.057, 12.429], [6.715, 4.564, 10.282], [4.876, 6.666, 11.818], [4.264, 1.055, 15.241], [2.94, 4.361, 10.196], [2.044, 5.852, 12.312], [2.347, 10.496, 7.61], [3.801, -0.115, 16.227], [4.578, 6.407, 8.089], [9.346, 3.155, 10.277], [10.037, 3.983, 11.495], [7.251, 5.905, 11.042], [9.731, 1.568, 10.62], [7.896, 7.128, 8.256], [5.435, 1.147, 7.02], [3.135, 2.264, 6.513], [9.962, 4.317, 7.301], [9.401, 10.01, 12.382], [4.354, 2.448, 8.915], [2.32, 7.533, 7.999], [6.473, 6.124, 6.33], [8.878, 5.3, 6.577], [1.109, 0.936, 5.493], [3.859, 8.531, 9.712], [0.96, 6.769, 8.474], [9.624, 3.639, 8.748], [4.681, 8.892, 7.224], [5.628, 5.337, 7.481], [1.816, 1.945, 9.354], [3.78, 10.468, 5.415], [1.228, 0.821, 12.365], [3.488, 0.814, 13.754], [1.38, 9.871, 9.838], [7.06, 5.002, 21.904], [8.315, 1.5, 23.485], [9.934, 3.194, 18.626], [7.246, 1.525, 19.773], [9.783, 5.004, 22.091], [7.06, 1.501, 21.903], [7.023, -0.249, 23.86], [4.703, 6.678, 18.766], [7.021, 6.757, 23.86], [3.203, 6.729, 20.14], [3.837, 1.53, 18.373], [8.956, 4.979, 18.426], [1.768, 3.253, 23.852], [10.899, 6.752, 22.378], [3.444, 8.268, 18.111], [11.157, 6.711, 20.127], [6.048, 5.091, 18.416], [4.595, -0.48, 18.225], [9.9, -0.279, 18.589], [8.317, 8.499, 23.485], [8.449, -0.208, 20.003], [4.535, 1.503, 22.1], [7.063, 8.497, 21.902], [10.897, 3.252, 22.377], [1.769, -0.248, 23.853], [8.438, 6.825, 19.977], [9.785, 8.501, 22.092], [5.889, 3.2, 20.296], [8.448, 3.175, 20.084], [5.647, 6.755, 22.39], [11.152, -0.309, 20.24], [9.464, 6.75, 23.908], [4.209, 3.252, 23.912], [5.943, 6.779, 20.339], [7.021, 3.255, 23.86], [3.207, 3.269, 20.056], [9.462, 3.252, 23.904], [3.06, 8.501, 23.485], [11.203, 3.312, 20.195], [1.767, 6.752, 23.853], [5.936, 8.243, 18.264], [8.889, 0.195, 16.147], [7.449, 5.02, 19.826], [3.18, -0.354, 19.837], [2.214, 1.456, 19.76], [1.811, 4.996, 21.896], [3.556, 5.003, 18.253], [3.061, 5.0, 23.484], [8.316, 5.002, 23.485], [11.234, 8.603, 18.2], [5.882, -0.176, 20.044], [10.216, 3.352, 16.549], [10.898, -0.247, 22.379], [4.532, 8.505, 22.1], [4.208, -0.247, 23.915], [4.533, 5.004, 22.098], [1.808, 1.5, 21.898], [9.464, -0.249, 23.907], [5.649, -0.247, 22.391], [11.291, 1.412, 18.312], [9.911, 6.815, 18.484], [2.047, 8.467, 19.74], [7.295, 8.539, 19.738], [5.649, 3.255, 22.388], [7.651, 2.944, 15.559], [4.75, 3.358, 18.644], [8.736, 8.524, 18.196], [1.81, 8.498, 21.898], [9.781, 1.501, 22.091], [3.062, 1.502, 23.484], [4.207, 6.752, 23.913], [2.114, 4.99, 19.78], [2.362, 8.086, 15.657], [0.895, 1.152, 15.499], [6.454, 1.396, 12.26], [7.441, 1.289, 16.533], [3.549, 2.527, 15.6], [8.714, 1.513, 18.198], [9.599, 2.058, 13.181], [10.666, 4.395, 14.124], [6.428, 2.34, 17.992], [3.781, 5.074, 11.841], [5.837, 1.187, 14.958], [0.587, 4.907, 16.043], [7.448, 8.329, 15.695], [2.482, 4.93, 15.609], [3.497, 10.325, 11.394], [11.449, 5.039, 18.046], [7.058, 4.644, 14.989], [10.441, 6.612, 16.195], [7.92, 5.704, 16.048], [8.121, 4.255, 13.32]]}, "run_times": ["melt and quench of 2 cells with the learned potential PET-MAD, 64 runs (164 atoms): 2,657 to 6,683 s each on 4 vCPUs (AMD EPYC, Intel Xeon).", "r²SCAN relaxation, 128 runs (164 atoms): 102 to 1,099 s each on 16 vCPUs (AMD EPYC, Intel Xeon).", "HSE06 single point, 4 runs (164 atoms): 450 to 1,037 s each on 16 vCPUs (AMD EPYC, Intel Xeon)."]}